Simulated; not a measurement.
{"formula": "Pt2Cm2O7", "space_group": "Fd-3m", "property": "refractive index and optical absorption", "method": {"name": "r²SCAN by independent particles, moved to HSE06's gap, without excitons, local fields, phonons or spin–orbit coupling", "program": "dft", "known_error": "We have no test on magnets, and in our tests on 54 other crystals with direct gaps over 1.2 eV, it missed the refractive index measured below the gap by 3% on average."}, "notes": ["Spin–orbit coupling, which is left out, narrows the band gap by an estimated 0.26 eV, and may move the onsets by as much.", "The onsets share the error of HSE06's gap. We have no test on such magnets, and in our tests on four magnetic dioxides of actinides HSE06 missed the measured gap by 0.3 eV on average.", "The remaining notes are on the crystal's structure and ground state.", "Nearly all the compounds of Cm from which the hull is built are copies of like elements' compounds, so a missing competing phase is likelier than usual.", "The gap in r²SCAN is typically 20 to 30% too narrow, by our tests.", "With spin–orbit coupling a gap in r²SCAN is usually too narrow, so it needn't be nearer the real one than the gap without.", "r²SCAN can choose the wrong magnetic order, or give one to a crystal that really has none."], "caution": "Some of these results are doubtful; see the notes after them.", "values": {"refractive_index_at_long_wavelengths": 2.5, "electronic_permittivity": 6.27, "refractive_index_at_589_nm": 2.64, "abbe_number": null, "onset_of_direct_absorption_at_1_per_μm_eV": 2.9, "onset_above_band_gap_eV": 0.41, "onset_of_direct_absorption_at_10_per_μm_eV": 3.41, "direct_absorption_at_589_nm_per_μm": 0, "efficiency_of_an_ideal_solar_cell_0.5_μm_thick_by_direct_absorption_percent": 4.7}, "structure": {"origin_choice": 2, "cell": {"a": 10.387}, "sites": [["Pt", "16c", 0, 0, 0], ["Cm", "16d", 0.5, 0.5, 0.5], ["O", "8b", 0.375, 0.375, 0.375], ["O", "48f", 0.335, 0.125, 0.125]], "relaxed_in": "r²SCAN", "starting_structure": "a guess, made by putting other elements into another crystal's structure, with its cell estimated from like compounds, by learned potentials and a fit to DFT's volumes"}, "ground_state": {"method": "r²SCAN", "program": "dft", "energy_above_hull_meV_per_atom": 0, "magnetic_order": "antiferromagnetic"}, "notes_on_the_results": {"notes": ["Every transition is moved up by 1.38 eV, which makes the least direct gap 2.88 eV, as in HSE06. The band gap in HSE06 is 2.50 eV, and without phonons nothing is absorbed between the two.", "The transition across r²SCAN's least direct gap, at Γ, is weak: its Kane energy 2|p|²/m is 0.28 eV, as a mean over polarisations. That is summed over the 2 transitions within about 0.03 eV of the lowest. The first transition at that point whose mean Kane energy is 1 eV or more lies 2.57 eV higher.", "Some polarisation reaches 1 per μm at 2.89 eV, and at 3.03 eV all of them do, a spread of 0.14 eV.", "Up to 10 eV, the mean ε₂, smoothed by 0.1 eV, has peaks of 8.3 at 5.1 eV and 7.2 at 6.6 eV.", "The mean index rises by 0.1278 from 656 to 486 nm, for an Abbe number of 12.8, which doesn't count, since with phonons the crystal would absorb some of that light across its indirect gap.", "Sunlight (AM1.5G) offers 6.3 mA/cm² above the band gap of 2.50 eV, of which a film 500 nm thick on a mirror, with no reflection at its front, absorbs 2.4 by direct transitions. With only the radiative loss of a perfect absorber with that gap, a film's efficiency would be 4.7%. With so indirect a gap a real film also absorbs with a phonon's help, as silicon does, and could be far more efficient.", "In a magnet one shift for all transitions is crude, and those within an ion's own shell, which colour many such crystals, are missing. Its magnetic order, with its orbitals, has less symmetry than the given structure, and so adds to any difference between polarisations. Domains, or warmth, would average that part out. If p, d or f levels of Pt and Cm form a band edge, spin–orbit coupling mixes them, which can brighten a weak or forbidden transition, though not one that parity forbids, and can shrink the spread between polarisations. r²SCAN misplaces the f levels of Cm, so the transitions from or to them are unreliable.", "The order of its spins splits polarisations that the given structure makes alike, so the spread of the onsets is unsure, and the birefringence may owe something to that order."]}, "run_times": {"this_property": ["HSE06 single point with band energies (22 atoms, 3×3×3 k-mesh, bands at 4 k-points, spin-polarised): 3.4 min on 16 vCPUs (Intel Xeon).", "r²SCAN single point with independent-particle optics, 2 runs (22 atoms, 5×5×5 k-mesh, spin-polarised): 48 s (1 k-point for the optics, 99 empty bands) and 16 min (131 empty bands, k·p interpolation between the k-points) on 16 vCPUs (Intel Xeon).", "Together these used 5.4 vCPU-hours."]}}